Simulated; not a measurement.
{"material": "amorphous BeTiO₃ on GaN", "family": "amorphous insulators on GaN and silicon carbide", "design": {"channel": "GaN", "host": "Ti", "guest": "Be", "share": 0.5, "nitrogen": 0}, "what": "one periodic stack of amorphous BeTiO₃ and GaN(0001), with two interfaces", "formula": "Be25Ga120Ti25H18N120O84", "method": "Quenched from the melt with the learned potential PET-MAD, and partly relaxed in r²SCAN with the channel's inner planes held. The barriers use this stack's line-up, HSE06 edges for the channel, and dielectric-dependent PBE0 edges for the vibrating glass. The channel is two mirrored halves, whose backs are capped with hydrogen and face each other across a gap.", "check_against_measurements": {"summary": "Barriers for holes were compared with 18 photoemission values from three groups, mostly of simple oxides on GaN. A change of insulator within one group's values was 0.63 eV off, against 1.03 eV for predicting no change, but among the metal oxides alone it was hardly better than predicting no change. Barriers for electrons failed the same check (1.6 eV off, no better than no change), and oxynitrides, the interface's own dipole and the other properties are unchecked.", "properties": {"barrier for holes": {"bar": "missed, with an error in a change of 0.63 eV, where 0.5 was allowed and predicting no change gives 1.03", "least_change_taken_as_resolved": "0.65 eV"}}, "failed": {"barrier for electrons": "an error in a change of 1.63 eV, against a bar of 0.50 and 1.60 for predicting no change"}}, "known_limit": "Against 12 measured cases on GaN and SiC, ten of this method's conduction edges were within about 0.8 eV, as often high as low. MgO's was about 3 eV too low, and that of an oxide of Al and Ti 1.5 eV too high. So a change in the barrier for electrons between insulators was no better than predicting none.", "caveats": ["By our own rule, a cell is partly crystallised if its cations' strongest Bragg peak is over half a perfect crystal's. Glassy ones have 0.15 to 0.4 of it, and some lie between.", "The hybrid's gaps of these glasses can miss those of real films by about 2 eV either way. Silica's is 9.9 eV against a measured 8.9 (Afanas'ev and Stesmans, 2000), and MgO's barriers on GaN are 2.3 eV for holes and 0.1 for electrons, against a measured 1.2 and 2.8 (Supardan and colleagues, 2019)."], "against_photoemission": "This very pair wasn't compared. In the check's TiO₂ on GaN, the insulator's conduction edge over the channel's valence edge is 0.53 eV above one group's measured value, and the barrier for holes is 0.34 eV above one group's measured value. This design may miss by another amount.", "quench_ps": 13.8, "partly_crystallised": false, "strongest_bragg_peak_of_the_cations": 0.152, "barriers_ev": {"electrons": 0.955, "holes": 1.089}, "r2scan_gap_at_one_k_point_ev": 2.122, "largest_force_left_ev_angstrom": 0.088, "structure_from_learned_potential": {"lattice_angstrom": [[9.567, 5.524, 0.0], [-9.567, 5.524, 0.0], [0.0, 0.0, 45.512]], "sites_fractional": [["Ga", 0.9946, 0.5026, 0.6174], ["Ga", 0.1583, 0.8307, 0.6166], ["Ga", 0.9947, 0.9993, 0.6184], ["Ga", 0.1583, 0.3297, 0.6163], ["Ga", 0.3309, 0.6629, 0.6169], ["Ga", 0.3286, 0.1642, 0.6148], ["Ga", 0.4868, 0.4886, 0.614], ["Ga", 0.6598, 0.8308, 0.6142], ["Ga", 0.4931, 0.9982, 0.6139], ["Ga", 0.6595, 0.3308, 0.6161], ["Ga", 0.8183, 0.6588, 0.6168], ["Ga", 0.8254, 0.1636, 0.6143], ["N", 0.1647, 0.6663, 0.6033], ["N", 0.3246, 0.9943, 0.6013], ["N", 0.1609, 0.1639, 0.6026], ["N", 0.3235, 0.4952, 0.6014], ["N", 0.4928, 0.8308, 0.6014], ["N", 0.4949, 0.3272, 0.6003], ["N", 0.654, 0.6612, 0.6017], ["N", 0.8293, 0.9972, 0.602], ["N", 0.6618, 0.1666, 0.6014], ["N", 0.8266, 0.497, 0.6025], ["N", 0.9879, 0.8285, 0.6039], ["N", 0.9927, 0.334, 0.603], ["Ga", 0.1669, 0.6669, 0.56], ["Ga", 0.332, 0.999, 0.5589], ["Ga", 0.1658, 0.1663, 0.5596], ["Ga", 0.332, 0.4996, 0.559], ["Ga", 0.4987, 0.8326, 0.5589], ["Ga", 0.4997, 0.3323, 0.5584], ["Ga", 0.6653, 0.6659, 0.559], ["Ga", 0.8336, 0.9996, 0.5592], ["Ga", 0.6662, 0.1672, 0.5588], ["Ga", 0.8326, 0.4995, 0.5597], ["Ga", 0.9982, 0.833, 0.5602], ["Ga", 0.9996, 0.3342, 0.5597], ["N", 0.0, 0.5, 0.5454], ["N", 0.1667, 0.8333, 0.5454], ["N", 0.0, 0.0, 0.5454], ["N", 0.1667, 0.3333, 0.5454], ["N", 0.3333, 0.6667, 0.5454], ["N", 0.3333, 0.1667, 0.5454], ["N", 0.5, 0.5, 0.5454], ["N", 0.6667, 0.8333, 0.5454], ["N", 0.5, 0.0, 0.5454], ["N", 0.6667, 0.3333, 0.5454], ["N", 0.8333, 0.6667, 0.5454], ["N", 0.8333, 0.1667, 0.5454], ["Ga", 0.0, 0.5, 0.5024], ["Ga", 0.1667, 0.8333, 0.5024], ["Ga", 0.0, 0.0, 0.5024], ["Ga", 0.1667, 0.3333, 0.5024], ["Ga", 0.3333, 0.6667, 0.5024], ["Ga", 0.3333, 0.1667, 0.5024], ["Ga", 0.5, 0.5, 0.5024], ["Ga", 0.6667, 0.8333, 0.5024], ["Ga", 0.5, 0.0, 0.5024], ["Ga", 0.6667, 0.3333, 0.5024], ["Ga", 0.8333, 0.6667, 0.5024], ["Ga", 0.8333, 0.1667, 0.5024], ["N", 0.1667, 0.6667, 0.4883], ["N", 0.3333, 1.0, 0.4883], ["N", 0.1667, 0.1667, 0.4883], ["N", 0.3333, 0.5, 0.4883], ["N", 0.5, 0.8333, 0.4883], ["N", 0.5, 0.3333, 0.4883], ["N", 0.6667, 0.6667, 0.4883], ["N", 0.8333, 1.0, 0.4883], ["N", 0.6667, 0.1667, 0.4883], ["N", 0.8333, 0.5, 0.4883], ["N", 0.0, 0.8333, 0.4883], ["N", 1.0, 0.3333, 0.4883], ["Ga", 0.1667, 0.6667, 0.4453], ["Ga", 0.3333, 1.0, 0.4453], ["Ga", 0.1667, 0.1667, 0.4453], ["Ga", 0.3333, 0.5, 0.4453], ["Ga", 0.5, 0.8333, 0.4453], ["Ga", 0.5, 0.3333, 0.4453], ["Ga", 0.6667, 0.6667, 0.4453], ["Ga", 0.8333, 1.0, 0.4453], ["Ga", 0.6667, 0.1667, 0.4453], ["Ga", 0.8333, 0.5, 0.4453], ["Ga", 0.0, 0.8333, 0.4453], ["Ga", 1.0, 0.3333, 0.4453], ["N", 0.0, 0.5, 0.4312], ["N", 0.1667, 0.8333, 0.4312], ["N", 0.0, 0.0, 0.4312], ["N", 0.1667, 0.3333, 0.4312], ["N", 0.3333, 0.6667, 0.4312], ["N", 0.3333, 0.1667, 0.4312], ["N", 0.5, 0.5, 0.4312], ["N", 0.6667, 0.8333, 0.4312], ["N", 0.5, 0.0, 0.4312], ["N", 0.6667, 0.3333, 0.4312], ["N", 0.8333, 0.6667, 0.4312], ["N", 0.8333, 0.1667, 0.4312], ["Ga", 0.0, 0.5, 0.3882], ["Ga", 0.1667, 0.8333, 0.3882], ["Ga", 0.0, 0.0, 0.3882], ["Ga", 0.1667, 0.3333, 0.3882], ["Ga", 0.3333, 0.6667, 0.3882], ["Ga", 0.3333, 0.1667, 0.3882], ["Ga", 0.5, 0.5, 0.3882], ["Ga", 0.6667, 0.8333, 0.3882], ["Ga", 0.5, 0.0, 0.3882], ["Ga", 0.6667, 0.3333, 0.3882], ["Ga", 0.8333, 0.6667, 0.3882], ["Ga", 0.8333, 0.1667, 0.3882], ["N", 0.1667, 0.6667, 0.3742], ["N", 0.3333, 1.0, 0.3742], ["N", 0.1667, 0.1667, 0.3742], ["N", 0.3333, 0.5, 0.3742], ["N", 0.5, 0.8333, 0.3742], ["N", 0.5, 0.3333, 0.3742], ["N", 0.6667, 0.6667, 0.3742], ["N", 0.8333, 1.0, 0.3742], ["N", 0.6667, 0.1667, 0.3742], ["N", 0.8333, 0.5, 0.3742], ["N", 0.0, 0.8333, 0.3742], ["N", 1.0, 0.3333, 0.3742], ["H", 0.3333, 1.0, 0.3517], ["H", 0.1667, 0.1667, 0.3517], ["H", 0.3333, 0.5, 0.3517], ["H", 0.5, 0.8333, 0.3517], ["H", 0.6667, 0.6667, 0.3517], ["H", 0.6667, 0.1667, 0.3517], ["H", 0.8333, 0.5, 0.3517], ["H", 0.0, 0.8333, 0.3517], ["H", 1.0, 0.3333, 0.3517], ["Ga", 0.0012, 0.5018, 0.0011], ["Ga", 0.1677, 0.8321, 0.9996], ["Ga", 0.0065, 0.0053, 0.0014], ["Ga", 0.1775, 0.3407, 0.9985], ["Ga", 0.3346, 0.6725, 0.9988], ["Ga", 0.3421, 0.1729, 0.0017], ["Ga", 0.5053, 0.507, 0.9999], ["Ga", 0.6668, 0.837, 0.0026], ["Ga", 0.5034, 0.0071, 0.9979], ["Ga", 0.6734, 0.337, 0.002], ["Ga", 0.8336, 0.672, 0.0003], ["Ga", 0.8394, 0.1667, 0.9982], ["N", 0.1687, 0.6669, 0.0145], ["N", 0.3331, 0.0003, 0.0138], ["N", 0.174, 0.1737, 0.0145], ["N", 0.3384, 0.5081, 0.0138], ["N", 0.4984, 0.8387, 0.0135], ["N", 0.5075, 0.3415, 0.0147], ["N", 0.6695, 0.6708, 0.0153], ["N", 0.8381, 0.0034, 0.0144], ["N", 0.6739, 0.1681, 0.014], ["N", 0.8359, 0.5064, 0.015], ["N", 0.0034, 0.8367, 0.0139], ["N", 0.0064, 0.3348, 0.0128], ["Ga", 0.1673, 0.6666, 0.0571], ["Ga", 0.3333, 0.9995, 0.0567], ["Ga", 0.1679, 0.1683, 0.0571], ["Ga", 0.3338, 0.5012, 0.0566], ["Ga", 0.4988, 0.834, 0.0566], ["Ga", 0.5012, 0.335, 0.0573], ["Ga", 0.6671, 0.6666, 0.0575], ["Ga", 0.8343, 0.0012, 0.0571], ["Ga", 0.6677, 0.166, 0.0567], ["Ga", 0.8337, 0.5011, 0.0574], ["Ga", 0.0006, 0.8336, 0.0569], ["Ga", 0.001, 0.333, 0.0562], ["N", 0.0, 0.5, 0.0711], ["N", 0.1667, 0.8333, 0.0711], ["N", 0.0, 0.0, 0.0711], ["N", 0.1667, 0.3333, 0.0711], ["N", 0.3333, 0.6667, 0.0711], ["N", 0.3333, 0.1667, 0.0711], ["N", 0.5, 0.5, 0.0711], ["N", 0.6667, 0.8333, 0.0711], ["N", 0.5, 0.0, 0.0711], ["N", 0.6667, 0.3333, 0.0711], ["N", 0.8333, 0.6667, 0.0711], ["N", 0.8333, 0.1667, 0.0711], ["Ga", 0.0, 0.5, 0.1141], ["Ga", 0.1667, 0.8333, 0.1141], ["Ga", 0.0, 0.0, 0.1141], ["Ga", 0.1667, 0.3333, 0.1141], ["Ga", 0.3333, 0.6667, 0.1141], ["Ga", 0.3333, 0.1667, 0.1141], ["Ga", 0.5, 0.5, 0.1141], ["Ga", 0.6667, 0.8333, 0.1141], ["Ga", 0.5, 0.0, 0.1141], ["Ga", 0.6667, 0.3333, 0.1141], ["Ga", 0.8333, 0.6667, 0.1141], ["Ga", 0.8333, 0.1667, 0.1141], ["N", 0.1667, 0.6667, 0.1282], ["N", 0.3333, 1.0, 0.1282], ["N", 0.1667, 0.1667, 0.1282], ["N", 0.3333, 0.5, 0.1282], ["N", 0.5, 0.8333, 0.1282], ["N", 0.5, 0.3333, 0.1282], ["N", 0.6667, 0.6667, 0.1282], ["N", 0.8333, 1.0, 0.1282], ["N", 0.6667, 0.1667, 0.1282], ["N", 0.8333, 0.5, 0.1282], ["N", 0.0, 0.8333, 0.1282], ["N", 1.0, 0.3333, 0.1282], ["Ga", 0.1667, 0.6667, 0.1712], ["Ga", 0.3333, 1.0, 0.1712], ["Ga", 0.1667, 0.1667, 0.1712], ["Ga", 0.3333, 0.5, 0.1712], ["Ga", 0.5, 0.8333, 0.1712], ["Ga", 0.5, 0.3333, 0.1712], ["Ga", 0.6667, 0.6667, 0.1712], ["Ga", 0.8333, 1.0, 0.1712], ["Ga", 0.6667, 0.1667, 0.1712], ["Ga", 0.8333, 0.5, 0.1712], ["Ga", 0.0, 0.8333, 0.1712], ["Ga", 1.0, 0.3333, 0.1712], ["N", 0.0, 0.5, 0.1853], ["N", 0.1667, 0.8333, 0.1853], ["N", 0.0, 0.0, 0.1853], ["N", 0.1667, 0.3333, 0.1853], ["N", 0.3333, 0.6667, 0.1853], ["N", 0.3333, 0.1667, 0.1853], ["N", 0.5, 0.5, 0.1853], ["N", 0.6667, 0.8333, 0.1853], ["N", 0.5, 0.0, 0.1853], ["N", 0.6667, 0.3333, 0.1853], ["N", 0.8333, 0.6667, 0.1853], ["N", 0.8333, 0.1667, 0.1853], ["Ga", 0.0, 0.5, 0.2283], ["Ga", 0.1667, 0.8333, 0.2283], ["Ga", 0.0, 0.0, 0.2283], ["Ga", 0.1667, 0.3333, 0.2283], ["Ga", 0.3333, 0.6667, 0.2283], ["Ga", 0.3333, 0.1667, 0.2283], ["Ga", 0.5, 0.5, 0.2283], ["Ga", 0.6667, 0.8333, 0.2283], ["Ga", 0.5, 0.0, 0.2283], ["Ga", 0.6667, 0.3333, 0.2283], ["Ga", 0.8333, 0.6667, 0.2283], ["Ga", 0.8333, 0.1667, 0.2283], ["N", 0.1667, 0.6667, 0.2423], ["N", 0.3333, 1.0, 0.2423], ["N", 0.1667, 0.1667, 0.2423], ["N", 0.3333, 0.5, 0.2423], ["N", 0.5, 0.8333, 0.2423], ["N", 0.5, 0.3333, 0.2423], ["N", 0.6667, 0.6667, 0.2423], ["N", 0.8333, 1.0, 0.2423], ["N", 0.6667, 0.1667, 0.2423], ["N", 0.8333, 0.5, 0.2423], ["N", 0.0, 0.8333, 0.2423], ["N", 1.0, 0.3333, 0.2423], ["H", 0.3333, 1.0, 0.2647], ["H", 0.1667, 0.1667, 0.2647], ["H", 0.3333, 0.5, 0.2647], ["H", 0.5, 0.8333, 0.2647], ["H", 0.6667, 0.6667, 0.2647], ["H", 0.6667, 0.1667, 0.2647], ["H", 0.8333, 0.5, 0.2647], ["H", 0.0, 0.8333, 0.2647], ["H", 1.0, 0.3333, 0.2647], ["O", 0.3655, 0.2022, 0.9615], ["Be", 0.205, 0.4072, 0.7806], ["O", 0.1508, 0.5253, 0.8594], ["O", 0.2297, 0.7399, 0.6988], ["O", 0.724, 0.3139, 0.7349], ["O", 0.6782, 0.3205, 0.9616], ["Ti", 0.0502, 0.6782, 0.6848], ["Be", 0.6887, 0.4723, 0.9122], ["Ti", 0.3867, 0.9068, 0.7146], ["O", 0.5169, 0.5504, 0.9601], ["Be", 0.4755, 0.1485, 0.793], ["Be", 0.1663, 0.5376, 0.8243], ["Ti", 0.5262, 0.306, 0.8381], ["O", 0.4353, 0.4124, 0.6519], ["O", 0.7114, 0.6204, 0.9056], ["Ti", 0.8488, 0.6966, 0.7346], ["Be", 0.9477, 0.9008, 0.9005], ["Ti", 0.3713, 0.5473, 0.9386], ["O", 0.2465, 0.4527, 0.9063], ["Ti", 0.0877, 0.4377, 0.7244], ["Be", 0.8135, 0.5186, 0.8523], ["Be", 0.5166, 0.7128, 0.6735], ["Be", 0.2015, 0.9296, 0.9094], ["O", 0.6838, 0.0691, 0.7514], ["O", 0.1003, 0.8556, 0.8126], ["Ti", 0.6411, 0.9804, 0.6771], ["Be", 0.0962, 0.3288, 0.9134], ["O", 0.9968, 0.2648, 0.7091], ["O", 0.0545, 0.1767, 0.9174], ["O", 0.2648, 0.3152, 0.7685], ["O", 0.5456, 0.3393, 0.9128], ["O", 0.3103, 0.8757, 0.9142], ["O", 0.2593, 0.5283, 0.7052], ["O", 0.5186, 0.6662, 0.912], ["Ti", 0.8374, 0.3163, 0.9375], ["O", 0.3088, 0.0164, 0.7016], ["O", 0.6163, 0.8548, 0.7748], ["Be", 0.394, 0.4967, 0.8243], ["O", 0.7108, 0.525, 0.7153], ["Ti", 0.2852, 0.2016, 0.741], ["O", 0.0324, 0.0415, 0.9614], ["O", 0.9974, 0.55, 0.6564], ["O", 0.7037, 0.7619, 0.8558], ["O", 0.6219, 0.3198, 0.6567], ["Be", 0.3178, 0.8671, 0.8809], ["Be", 0.6342, 0.3706, 0.7238], ["O", 0.2409, 0.0842, 0.914], ["Ti", 0.5233, 0.2006, 0.9389], ["Be", 0.7071, 0.2587, 0.8797], ["O", 0.4025, 0.8617, 0.8558], ["Ti", 0.9861, 0.6677, 0.7975], ["O", 0.1497, 0.1065, 0.8085], ["Be", 0.857, 0.8489, 0.8448], ["O", 0.8379, 0.5308, 0.7665], ["O", 0.655, 0.9495, 0.8317], ["Ti", 0.9722, 0.6515, 0.939], ["O", 0.8255, 0.557, 0.8183], ["O", 0.7577, 0.7869, 0.7355], ["O", 0.0002, 0.0321, 0.6586], ["O", 0.96, 0.4888, 0.9618], ["O", 0.1084, 0.6349, 0.9145], ["Ti", 0.0042, 0.5151, 0.8838], ["Ti", 0.6552, 0.8017, 0.8115], ["O", 0.0941, 0.6017, 0.8053], ["O", 0.1994, 0.9006, 0.8706], ["O", 0.5188, 0.5879, 0.6896], ["O", 0.0993, 0.4235, 0.7617], ["O", 0.9584, 0.6429, 0.8659], ["Be", 0.2717, 0.5093, 0.8745], ["O", 0.2304, 0.359, 0.9583], ["O", 0.8615, 0.1709, 0.9566], ["O", 0.5716, 0.0837, 0.704], ["Be", 0.5482, 0.9595, 0.7708], ["Ti", 0.0211, 0.9668, 0.7825], ["O", 0.8392, 0.4906, 0.917], ["Ti", 0.3051, 0.4169, 0.6797], ["O", 0.2497, 0.4753, 0.8107], ["Be", 0.2415, 0.75, 0.9366], ["O", 0.9816, 0.525, 0.7188], ["Be", 0.315, 0.6704, 0.6881], ["O", 0.4954, 0.0444, 0.9594], ["Be", 0.2259, 0.9859, 0.6722], ["Be", 0.8564, 0.4521, 0.7405], ["O", 0.8529, 0.8572, 0.8106], ["Be", 0.925, 0.0693, 0.9382], ["Ti", 0.6985, 0.7415, 0.9367], ["O", 0.1384, 0.3223, 0.657], ["O", 0.9137, 0.0373, 0.7678], ["Ti", 0.611, 0.4971, 0.6783], ["O", 0.6397, 0.8363, 0.6547], ["O", 0.1309, 0.0452, 0.7478], ["O", 0.3949, 0.3433, 0.8218], ["O", 0.2639, 0.2842, 0.7053], ["O", 0.8097, 0.1395, 0.6554], ["O", 0.8299, 0.3887, 0.8645], ["O", 0.9584, 0.7556, 0.7025], ["Be", 0.3027, 0.2442, 0.7955], ["O", 0.5179, 0.0345, 0.7967], ["O", 0.3251, 0.1227, 0.6544], ["Ti", 0.1945, 0.1674, 0.941], ["O", 0.5317, 0.6259, 0.8104], ["O", 0.6123, 0.3119, 0.8033], ["O", 0.9808, 0.788, 0.7652], ["O", 0.84, 0.9136, 0.9199], ["O", 0.4054, 0.8957, 0.7509], ["O", 0.6879, 0.2094, 0.9127], ["Ti", 0.5333, 0.0085, 0.837], ["Ti", 0.9509, 0.143, 0.6785], ["O", 0.9812, 0.9087, 0.8655], ["O", 0.9728, 0.3551, 0.909], ["Ti", 0.5881, 0.6096, 0.8757], ["O", 0.3593, 0.6413, 0.6565], ["O", 0.5144, 0.0212, 0.6541], ["O", 0.1418, 0.776, 0.9605], ["O", 0.8311, 0.6861, 0.959], ["O", 0.3739, 0.1013, 0.8276], ["O", 0.4866, 0.8164, 0.6964], ["O", 0.141, 0.8419, 0.6571], ["O", 0.7883, 0.0107, 0.7026], ["O", 0.3184, 0.6661, 0.9562], ["O", 0.3901, 0.1843, 0.7711], ["Ti", 0.4858, 0.1679, 0.6776], ["Be", 0.6709, 0.1629, 0.7303], ["O", 0.4062, 0.5309, 0.86], ["Ti", 0.76, 0.9538, 0.7467], ["O", 0.5852, 0.1777, 0.858], ["Ti", 0.1902, 0.9977, 0.8367], ["Be", 0.0336, 0.7961, 0.8763], ["O", 0.745, 0.6117, 0.6545], ["O", 0.0253, 0.8206, 0.9117], ["Be", 0.7409, 0.452, 0.794], ["O", 0.4987, 0.2931, 0.7066], ["O", 0.666, 0.8385, 0.9629], ["O", 0.6375, 0.4725, 0.8576]]}, "structure_after_r2scan": {"lattice_angstrom": [[9.567, 5.524, 0.0], [-9.567, 5.524, 0.0], [0.0, 0.0, 45.512]], "sites_fractional": [["Ga", 0.9971, 0.5027, 0.6178], ["Ga", 0.1609, 0.8305, 0.6169], ["Ga", 0.9972, 0.9995, 0.6185], ["Ga", 0.1612, 0.3298, 0.6168], ["Ga", 0.3339, 0.6626, 0.6172], ["Ga", 0.331, 0.1639, 0.6151], ["Ga", 0.4891, 0.488, 0.6144], ["Ga", 0.6625, 0.8308, 0.6145], ["Ga", 0.4957, 0.998, 0.6141], ["Ga", 0.662, 0.3305, 0.6159], ["Ga", 0.8213, 0.659, 0.617], ["Ga", 0.8279, 0.1635, 0.6147], ["N", 0.1674, 0.6663, 0.6035], ["N", 0.3272, 0.9944, 0.6014], ["N", 0.1634, 0.164, 0.6027], ["N", 0.326, 0.4948, 0.6016], ["N", 0.4955, 0.8307, 0.6017], ["N", 0.4968, 0.3268, 0.6004], ["N", 0.6564, 0.6606, 0.602], ["N", 0.8316, 0.9976, 0.6021], ["N", 0.6644, 0.1662, 0.6014], ["N", 0.8294, 0.4973, 0.6026], ["N", 0.9906, 0.8287, 0.604], ["N", 0.9953, 0.3338, 0.6034], ["Ga", 0.1673, 0.6669, 0.5602], ["Ga", 0.3323, 0.9991, 0.5591], ["Ga", 0.1662, 0.1664, 0.5598], ["Ga", 0.3321, 0.4994, 0.5592], ["Ga", 0.4989, 0.8326, 0.5591], ["Ga", 0.4998, 0.3323, 0.5585], ["Ga", 0.6655, 0.6658, 0.5592], ["Ga", 0.8339, 0.9997, 0.5593], ["Ga", 0.6666, 0.1672, 0.5589], ["Ga", 0.833, 0.4996, 0.5597], ["Ga", 0.9985, 0.833, 0.5603], ["Ga", 0.9999, 0.3342, 0.5599], ["N", 0.0, 0.5, 0.5454], ["N", 0.1667, 0.8333, 0.5454], ["N", 0.0, 0.0, 0.5454], ["N", 0.1667, 0.3333, 0.5454], ["N", 0.3333, 0.6667, 0.5454], ["N", 0.3333, 0.1667, 0.5454], ["N", 0.5, 0.5, 0.5454], ["N", 0.6667, 0.8333, 0.5454], ["N", 0.5, 0.0, 0.5454], ["N", 0.6667, 0.3333, 0.5454], ["N", 0.8333, 0.6667, 0.5454], ["N", 0.8333, 0.1667, 0.5454], ["Ga", 0.0, 0.5, 0.5024], ["Ga", 0.1667, 0.8333, 0.5024], ["Ga", 0.0, 0.0, 0.5024], ["Ga", 0.1667, 0.3333, 0.5024], ["Ga", 0.3333, 0.6667, 0.5024], ["Ga", 0.3333, 0.1667, 0.5024], ["Ga", 0.5, 0.5, 0.5024], ["Ga", 0.6667, 0.8333, 0.5024], ["Ga", 0.5, 0.0, 0.5024], ["Ga", 0.6667, 0.3333, 0.5024], ["Ga", 0.8333, 0.6667, 0.5024], ["Ga", 0.8333, 0.1667, 0.5024], ["N", 0.1667, 0.6667, 0.4883], ["N", 0.3333, 1.0, 0.4883], ["N", 0.1667, 0.1667, 0.4883], ["N", 0.3333, 0.5, 0.4883], ["N", 0.5, 0.8333, 0.4883], ["N", 0.5, 0.3333, 0.4883], ["N", 0.6667, 0.6667, 0.4883], ["N", 0.8333, 1.0, 0.4883], ["N", 0.6667, 0.1667, 0.4883], ["N", 0.8333, 0.5, 0.4883], ["N", 0.0, 0.8333, 0.4883], ["N", 1.0, 0.3333, 0.4883], ["Ga", 0.1667, 0.6667, 0.4453], ["Ga", 0.3333, 1.0, 0.4453], ["Ga", 0.1667, 0.1667, 0.4453], ["Ga", 0.3333, 0.5, 0.4453], ["Ga", 0.5, 0.8333, 0.4453], ["Ga", 0.5, 0.3333, 0.4453], ["Ga", 0.6667, 0.6667, 0.4453], ["Ga", 0.8333, 1.0, 0.4453], ["Ga", 0.6667, 0.1667, 0.4453], ["Ga", 0.8333, 0.5, 0.4453], ["Ga", 0.0, 0.8333, 0.4453], ["Ga", 1.0, 0.3333, 0.4453], ["N", 0.0, 0.5, 0.4312], ["N", 0.1667, 0.8333, 0.4312], ["N", 0.0, 0.0, 0.4312], ["N", 0.1667, 0.3333, 0.4312], ["N", 0.3333, 0.6667, 0.4312], ["N", 0.3333, 0.1667, 0.4312], ["N", 0.5, 0.5, 0.4312], ["N", 0.6667, 0.8333, 0.4312], ["N", 0.5, 0.0, 0.4312], ["N", 0.6667, 0.3333, 0.4312], ["N", 0.8333, 0.6667, 0.4312], ["N", 0.8333, 0.1667, 0.4312], ["Ga", 0.0, 0.5, 0.3882], ["Ga", 0.1667, 0.8333, 0.3882], ["Ga", 0.0, 0.0, 0.3882], ["Ga", 0.1667, 0.3333, 0.3882], ["Ga", 0.3333, 0.6667, 0.3882], ["Ga", 0.3333, 0.1667, 0.3882], ["Ga", 0.5, 0.5, 0.3882], ["Ga", 0.6667, 0.8333, 0.3882], ["Ga", 0.5, 0.0, 0.3882], ["Ga", 0.6667, 0.3333, 0.3882], ["Ga", 0.8333, 0.6667, 0.3882], ["Ga", 0.8333, 0.1667, 0.3882], ["N", 0.1667, 0.6667, 0.3742], ["N", 0.3333, 1.0, 0.3742], ["N", 0.1667, 0.1667, 0.3742], ["N", 0.3333, 0.5, 0.3742], ["N", 0.5, 0.8333, 0.3742], ["N", 0.5, 0.3333, 0.3742], ["N", 0.6667, 0.6667, 0.3742], ["N", 0.8333, 1.0, 0.3742], ["N", 0.6667, 0.1667, 0.3742], ["N", 0.8333, 0.5, 0.3742], ["N", 0.0, 0.8333, 0.3742], ["N", 1.0, 0.3333, 0.3742], ["H", 0.3333, 1.0, 0.3517], ["H", 0.1667, 0.1667, 0.3517], ["H", 0.3333, 0.5, 0.3517], ["H", 0.5, 0.8333, 0.3517], ["H", 0.6667, 0.6667, 0.3517], ["H", 0.6667, 0.1667, 0.3517], ["H", 0.8333, 0.5, 0.3517], ["H", 0.0, 0.8333, 0.3517], ["H", 1.0, 0.3333, 0.3517], ["Ga", 0.0019, 0.5013, 0.0014], ["Ga", 0.1684, 0.8312, 0.9999], ["Ga", 0.0076, 0.0053, 0.0015], ["Ga", 0.1787, 0.3402, 0.9987], ["Ga", 0.3351, 0.6715, 0.9991], ["Ga", 0.3421, 0.1716, 0.0017], ["Ga", 0.5061, 0.5064, 1.0], ["Ga", 0.6678, 0.8365, 0.0028], ["Ga", 0.5043, 0.0064, 0.9985], ["Ga", 0.6737, 0.3359, 0.002], ["Ga", 0.8344, 0.6715, 0.0003], ["Ga", 0.8403, 0.1668, 0.9985], ["N", 0.1695, 0.6662, 0.0147], ["N", 0.3338, 0.9997, 0.0139], ["N", 0.175, 0.1734, 0.0146], ["N", 0.3397, 0.5078, 0.0139], ["N", 0.4994, 0.8378, 0.0136], ["N", 0.508, 0.3405, 0.0145], ["N", 0.6705, 0.6703, 0.0153], ["N", 0.8392, 0.0032, 0.0144], ["N", 0.675, 0.168, 0.0143], ["N", 0.8364, 0.5059, 0.0149], ["N", 0.0042, 0.8364, 0.0138], ["N", 0.0074, 0.3346, 0.013], ["Ga", 0.1674, 0.6666, 0.0572], ["Ga", 0.3333, 0.9995, 0.0567], ["Ga", 0.168, 0.1683, 0.0571], ["Ga", 0.3339, 0.5012, 0.0567], ["Ga", 0.4988, 0.8339, 0.0567], ["Ga", 0.5012, 0.3349, 0.0572], ["Ga", 0.6672, 0.6665, 0.0575], ["Ga", 0.8344, 0.0013, 0.0572], ["Ga", 0.6678, 0.166, 0.0568], ["Ga", 0.8335, 0.5011, 0.0574], ["Ga", 0.0006, 0.8335, 0.0569], ["Ga", 0.0011, 0.333, 0.0563], ["N", 0.0, 0.5, 0.0711], ["N", 0.1667, 0.8333, 0.0711], ["N", 0.0, 0.0, 0.0711], ["N", 0.1667, 0.3333, 0.0711], ["N", 0.3333, 0.6667, 0.0711], ["N", 0.3333, 0.1667, 0.0711], ["N", 0.5, 0.5, 0.0711], ["N", 0.6667, 0.8333, 0.0711], ["N", 0.5, 0.0, 0.0711], ["N", 0.6667, 0.3333, 0.0711], ["N", 0.8333, 0.6667, 0.0711], ["N", 0.8333, 0.1667, 0.0711], ["Ga", 0.0, 0.5, 0.1141], ["Ga", 0.1667, 0.8333, 0.1141], ["Ga", 0.0, 0.0, 0.1141], ["Ga", 0.1667, 0.3333, 0.1141], ["Ga", 0.3333, 0.6667, 0.1141], ["Ga", 0.3333, 0.1667, 0.1141], ["Ga", 0.5, 0.5, 0.1141], ["Ga", 0.6667, 0.8333, 0.1141], ["Ga", 0.5, 0.0, 0.1141], ["Ga", 0.6667, 0.3333, 0.1141], ["Ga", 0.8333, 0.6667, 0.1141], ["Ga", 0.8333, 0.1667, 0.1141], ["N", 0.1667, 0.6667, 0.1282], ["N", 0.3333, 1.0, 0.1282], ["N", 0.1667, 0.1667, 0.1282], ["N", 0.3333, 0.5, 0.1282], ["N", 0.5, 0.8333, 0.1282], ["N", 0.5, 0.3333, 0.1282], ["N", 0.6667, 0.6667, 0.1282], ["N", 0.8333, 1.0, 0.1282], ["N", 0.6667, 0.1667, 0.1282], ["N", 0.8333, 0.5, 0.1282], ["N", 0.0, 0.8333, 0.1282], ["N", 1.0, 0.3333, 0.1282], ["Ga", 0.1667, 0.6667, 0.1712], ["Ga", 0.3333, 1.0, 0.1712], ["Ga", 0.1667, 0.1667, 0.1712], ["Ga", 0.3333, 0.5, 0.1712], ["Ga", 0.5, 0.8333, 0.1712], ["Ga", 0.5, 0.3333, 0.1712], ["Ga", 0.6667, 0.6667, 0.1712], ["Ga", 0.8333, 1.0, 0.1712], ["Ga", 0.6667, 0.1667, 0.1712], ["Ga", 0.8333, 0.5, 0.1712], ["Ga", 0.0, 0.8333, 0.1712], ["Ga", 1.0, 0.3333, 0.1712], ["N", 0.0, 0.5, 0.1853], ["N", 0.1667, 0.8333, 0.1853], ["N", 0.0, 0.0, 0.1853], ["N", 0.1667, 0.3333, 0.1853], ["N", 0.3333, 0.6667, 0.1853], ["N", 0.3333, 0.1667, 0.1853], ["N", 0.5, 0.5, 0.1853], ["N", 0.6667, 0.8333, 0.1853], ["N", 0.5, 0.0, 0.1853], ["N", 0.6667, 0.3333, 0.1853], ["N", 0.8333, 0.6667, 0.1853], ["N", 0.8333, 0.1667, 0.1853], ["Ga", 0.0, 0.5, 0.2283], ["Ga", 0.1667, 0.8333, 0.2283], ["Ga", 0.0, 0.0, 0.2283], ["Ga", 0.1667, 0.3333, 0.2283], ["Ga", 0.3333, 0.6667, 0.2283], ["Ga", 0.3333, 0.1667, 0.2283], ["Ga", 0.5, 0.5, 0.2283], ["Ga", 0.6667, 0.8333, 0.2283], ["Ga", 0.5, 0.0, 0.2283], ["Ga", 0.6667, 0.3333, 0.2283], ["Ga", 0.8333, 0.6667, 0.2283], ["Ga", 0.8333, 0.1667, 0.2283], ["N", 0.1667, 0.6667, 0.2423], ["N", 0.3333, 1.0, 0.2423], ["N", 0.1667, 0.1667, 0.2423], ["N", 0.3333, 0.5, 0.2423], ["N", 0.5, 0.8333, 0.2423], ["N", 0.5, 0.3333, 0.2423], ["N", 0.6667, 0.6667, 0.2423], ["N", 0.8333, 1.0, 0.2423], ["N", 0.6667, 0.1667, 0.2423], ["N", 0.8333, 0.5, 0.2423], ["N", 0.0, 0.8333, 0.2423], ["N", 1.0, 0.3333, 0.2423], ["H", 0.3333, 1.0, 0.2647], ["H", 0.1667, 0.1667, 0.2647], ["H", 0.3333, 0.5, 0.2647], ["H", 0.5, 0.8333, 0.2647], ["H", 0.6667, 0.6667, 0.2647], ["H", 0.6667, 0.1667, 0.2647], ["H", 0.8333, 0.5, 0.2647], ["H", 0.0, 0.8333, 0.2647], ["H", 1.0, 0.3333, 0.2647], ["O", 0.3653, 0.1966, 0.9616], ["Be", 0.2096, 0.4081, 0.7815], ["O", 0.1543, 0.5239, 0.8603], ["O", 0.2368, 0.7387, 0.6985], ["O", 0.7368, 0.3142, 0.7341], ["O", 0.6794, 0.3165, 0.9617], ["Ti", 0.057, 0.6783, 0.685], ["Be", 0.6889, 0.469, 0.913], ["Ti", 0.3937, 0.9053, 0.7148], ["O", 0.5176, 0.548, 0.9602], ["Be", 0.4756, 0.1435, 0.7939], ["Be", 0.1711, 0.5369, 0.8254], ["Ti", 0.5283, 0.3033, 0.8387], ["O", 0.4422, 0.4135, 0.6523], ["O", 0.7105, 0.616, 0.9063], ["Ti", 0.8559, 0.6972, 0.7349], ["Be", 0.9518, 0.9026, 0.9007], ["Ti", 0.373, 0.5462, 0.939], ["O", 0.2493, 0.4505, 0.9067], ["Ti", 0.0978, 0.4408, 0.7247], ["Be", 0.8157, 0.5165, 0.8528], ["Be", 0.5244, 0.7134, 0.6734], ["Be", 0.203, 0.9287, 0.9093], ["O", 0.6848, 0.0666, 0.7522], ["O", 0.104, 0.8516, 0.8135], ["Ti", 0.6483, 0.9816, 0.6774], ["Be", 0.0985, 0.3289, 0.9137], ["O", 0.0084, 0.2672, 0.7095], ["O", 0.0562, 0.1768, 0.9175], ["O", 0.2658, 0.3127, 0.7699], ["O", 0.5462, 0.3362, 0.9135], ["O", 0.3131, 0.877, 0.9151], ["O", 0.2705, 0.5301, 0.7058], ["O", 0.5209, 0.6664, 0.9121], ["Ti", 0.838, 0.3143, 0.9379], ["O", 0.3169, 0.0155, 0.7015], ["O", 0.6179, 0.8515, 0.7756], ["Be", 0.3985, 0.4949, 0.825], ["O", 0.7203, 0.5261, 0.7154], ["Ti", 0.2872, 0.2009, 0.7424], ["O", 0.0357, 0.0426, 0.9615], ["O", 0.0032, 0.548, 0.6569], ["O", 0.7092, 0.7618, 0.8568], ["O", 0.6279, 0.3192, 0.6563], ["Be", 0.3205, 0.8659, 0.8817], ["Be", 0.647, 0.371, 0.723], ["O", 0.2413, 0.0833, 0.9135], ["Ti", 0.5234, 0.1947, 0.9389], ["Be", 0.7097, 0.2557, 0.88], ["O", 0.4063, 0.8585, 0.8571], ["Ti", 0.9889, 0.6639, 0.7981], ["O", 0.1501, 0.1025, 0.8093], ["Be", 0.8612, 0.8494, 0.8455], ["O", 0.8424, 0.5264, 0.7671], ["O", 0.6592, 0.9475, 0.8326], ["Ti", 0.9724, 0.6494, 0.9394], ["O", 0.8269, 0.5533, 0.8188], ["O", 0.7634, 0.7866, 0.7357], ["O", 0.0052, 0.0334, 0.6587], ["O", 0.9618, 0.4881, 0.9621], ["O", 0.1096, 0.6342, 0.9149], ["Ti", 0.006, 0.5133, 0.8841], ["Ti", 0.6596, 0.8, 0.8123], ["O", 0.0968, 0.5986, 0.8067], ["O", 0.2013, 0.8968, 0.8712], ["O", 0.5284, 0.5897, 0.6897], ["O", 0.1061, 0.4247, 0.762], ["O", 0.9579, 0.6412, 0.8666], ["Be", 0.2744, 0.5071, 0.875], ["O", 0.2335, 0.3587, 0.9587], ["O", 0.864, 0.1716, 0.9571], ["O", 0.5785, 0.0829, 0.7043], ["Be", 0.5504, 0.9567, 0.7714], ["Ti", 0.0218, 0.9651, 0.7829], ["O", 0.8392, 0.4881, 0.9177], ["Ti", 0.3128, 0.4171, 0.6803], ["O", 0.2554, 0.4765, 0.8115], ["Be", 0.2423, 0.7497, 0.937], ["O", 0.9917, 0.5287, 0.7195], ["Be", 0.3236, 0.6707, 0.6884], ["O", 0.4981, 0.0414, 0.9599], ["Be", 0.2327, 0.9859, 0.6724], ["Be", 0.8663, 0.453, 0.7409], ["O", 0.8569, 0.856, 0.8115], ["Be", 0.9289, 0.0686, 0.9382], ["Ti", 0.6995, 0.7418, 0.9362], ["O", 0.1462, 0.3236, 0.6575], ["O", 0.9132, 0.0364, 0.769], ["Ti", 0.6191, 0.4978, 0.6784], ["O", 0.6467, 0.837, 0.655], ["O", 0.1305, 0.045, 0.7481], ["O", 0.3957, 0.3396, 0.8227], ["O", 0.2762, 0.2867, 0.7063], ["O", 0.815, 0.1404, 0.6559], ["O", 0.8315, 0.3871, 0.8652], ["O", 0.9701, 0.7596, 0.7036], ["Be", 0.3023, 0.2392, 0.7966], ["O", 0.5169, 0.0285, 0.7974], ["O", 0.3301, 0.1233, 0.6548], ["Ti", 0.1974, 0.1675, 0.9407], ["O", 0.5385, 0.6227, 0.8114], ["O", 0.6139, 0.3089, 0.8037], ["O", 0.9835, 0.7866, 0.7662], ["O", 0.8434, 0.9145, 0.9199], ["O", 0.4074, 0.8902, 0.7512], ["O", 0.6899, 0.2056, 0.9128], ["Ti", 0.5353, 0.0042, 0.8378], ["Ti", 0.957, 0.1436, 0.679], ["O", 0.9864, 0.9103, 0.8659], ["O", 0.9764, 0.3565, 0.9096], ["Ti", 0.5904, 0.6079, 0.8759], ["O", 0.3667, 0.6418, 0.6567], ["O", 0.52, 0.0211, 0.6543], ["O", 0.1417, 0.7741, 0.9609], ["O", 0.8333, 0.6852, 0.959], ["O", 0.3757, 0.0989, 0.8286], ["O", 0.4938, 0.8154, 0.6968], ["O", 0.1471, 0.8421, 0.6574], ["O", 0.7943, 0.0141, 0.7031], ["O", 0.3196, 0.6648, 0.9566], ["O", 0.3888, 0.1777, 0.7721], ["Ti", 0.4923, 0.1665, 0.6774], ["Be", 0.6791, 0.1618, 0.7305], ["O", 0.4084, 0.5286, 0.8606], ["Ti", 0.7609, 0.9502, 0.7477], ["O", 0.5885, 0.1745, 0.8583], ["Ti", 0.1906, 0.9939, 0.8374], ["Be", 0.0352, 0.7944, 0.8769], ["O", 0.7554, 0.6134, 0.6552], ["O", 0.0271, 0.8207, 0.9121], ["Be", 0.7444, 0.4477, 0.7944], ["O", 0.5116, 0.2948, 0.7061], ["O", 0.6688, 0.836, 0.9632], ["O", 0.6388, 0.4691, 0.8582]]}, "definitions": "The barrier for holes is the channel's valence edge less the insulator's, and that for electrons is the insulator's conduction edge less the channel's. By our own rule, the glass's valence edge passes over one filled level for every 20 anions, which in oxides usually puts it 0.2 to 0.7 eV under the highest, and with nitrogen can put it further. Its conduction edge passes over up to as many empty levels that are spread over fewer than ten atoms.", "run_times": ["r²SCAN and HSE06 on the channel's crystal (4 atoms): 11 s on 16 vCPUs (Intel Xeon).", "melt, quench and vibrations of the glass with PET-MAD, 6 runs (120 atoms): 2,001 to 2,997 s each on 4 vCPUs (AMD EPYC, Intel Xeon).", "r²SCAN relaxation of the glass in the DFT code, 6 runs (120 atoms): 255 to 1,014 s each on 16 vCPUs (AMD EPYC, Intel Xeon).", "levels of the glass in the DFT code, once with HSE06 and twice with dielectric-dependent PBE0, 6 runs (120 atoms): 254 to 688 s each on 16 vCPUs (AMD EPYC, Intel Xeon).", "melt and quench of the insulator on the channel with PET-MAD, 10 runs (302 atoms): 736 to 1,907 s each on 16 vCPUs (AMD EPYC, Intel Xeon).", "r²SCAN relaxation of the stack in the DFT code, 10 runs (392 atoms): 367 to 690 s each on 16 vCPUs (AMD EPYC, Intel Xeon)."]}